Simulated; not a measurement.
{"formula": "HgGa4Sb4Te", "space_group": "R3m", "property": "point defect", "of": {"defect": "O on Sb's site", "site": ["Sb", "3a", 0, 0, 0.0502]}, "method": {"name": "r²SCAN+rVV10 supercell at one k-point, searched from several starting structures in PBEsol, corrected for its size, and set against HSE06's band edges", "program": "VASP 6.6.1, with our DFT code for the band edges and the permittivity, and pydefect 0.10.1 for the correction"}, "notes": ["O₂ is taken as no richer than at 1000 K and 1 bar, and all else is at 0 K.", "The remaining notes are on the crystal's structure and ground state.", "Without spin–orbit coupling, a narrow gap in r²SCAN+rVV10 of a compound of Sb, Te, Hg or Tl can be too wide as well as too narrow.", "With spin–orbit coupling a gap in r²SCAN+rVV10 is usually too narrow, so it needn't be nearer the real one than the gap without."], "caution": "Some of these results are doubtful; see the notes after them.", "values": {"host_band_gap_eV": 0.57, "stable_charges": [1, -1], "further_charges_may_be_stable": true, "transition_levels": [{"charges": "+1/-1", "above_valence_band_eV": 0.06, "below_conduction_band_eV": 0.51}], "formation_energy_with_fermi_level_at_valence_band_top_eV": {"+1": 2.52, "-1": 2.64}, "formation_energy_with_fermi_level_in_mid_gap_eV": 2.35, "growth_for_these_energies": {"favours_the_defect": "most", "chemical_potentials_from_elements_at_0_K_eV": {"O": -3.3, "Sb": 0.0}, "in_equilibrium_with": ["the phases into which the crystal would decompose, in its place", "elemental Sb", "solid GaSb from the Materials Project", "solid Ga₂O₃ from the Materials Project"]}}, "structure": {"cell": {"a": 4.352, "c": 54.059}, "sites": [["Hg", "3a", 0, 0, 0], ["Ga", "3a", 0, 0, 0.196], ["Ga", "3a", 0, 0, 0.3993], ["Ga", "3a", 0, 0, 0.594], ["Ga", "3a", 0, 0, 0.7976], ["Sb", "3a", 0, 0, 0.0502], ["Sb", "3a", 0, 0, 0.245], ["Sb", "3a", 0, 0, 0.4483], ["Sb", "3a", 0, 0, 0.8466], ["Te", "3a", 0, 0, 0.6425]], "relaxed_in": "r²SCAN+rVV10", "starting_structure": "a calculated one, made by putting other elements into a structure from the Materials Project or the Crystallography Open Database and relaxing it with the learned potential PET-OMat"}, "ground_state": {"method": "r²SCAN+rVV10", "program": "our DFT code", "energy_above_hull_meV_per_atom": 15, "magnetic_order": "none"}, "notes_on_the_results": {"notes": ["Charges from +1 to −1 were calculated, in a supercell of 70 atoms whose images lie 11.5 Å apart. There, at one mean-value k-point, away from Γ, VASP relaxed 14 defect structures with PBEsol, and then, with r²SCAN+rVV10, the best at each charge that the defect held. A relaxation stops, often at its first step in the second functional, once it is predicted to gain under 4 meV more in the first or 8 meV in the second, and that gain is counted. One that runs out of steps may have up to 50 meV left. The size correction (after Kumagai and Oba) uses a static permittivity of 15.3 to 15.4 by axis, from our DFT code's perturbation theory with r²SCAN. That functional gives this crystal a direct gap of only 0.22 eV, so the permittivity is a rough one, from a coarse k-mesh that avoids the points of high symmetry. Of three sites it is on the one that is lowest at a charge of +1, by 0.54 and 0.58 eV in PBEsol. Its other charges were started only there, and on another site its levels may differ. Of the four sites that Sb has, only three were calculated.", "Aligned by the mean electrostatic potential, HSE06's valence-band top lies 0.16 eV below r²SCAN+rVV10's, and its conduction-band bottom 0.22 eV above r²SCAN+rVV10's, whose gap is 0.20 eV with the supercell's settings. Spin–orbit coupling is left out, and may narrow that gap by up to a few tenths of an eV. Unless it is said below, a deep level stays put while those edges move, so its depth changes by that edge's shift.", "The level (+1/−1) takes more than one electron at once, but there the charge 0 lies 0.04 eV higher by a hydrogen-like estimate, so near that a negative U isn't shown.", "At a charge of +1, it has 3 Ga at 2.00 to 2.04 Å, where Sb had 3 Ga at 2.65 Å and 1 Hg at 2.71 Å (of which 1 Hg is now 4.41 Å away), and lies 0.6 Å off the site, and one Hg atom has moved 1.1 Å away from the defect's site. At a charge of −1, it has 2 Ga at 1.87 Å and 1 Hg at 2.60 Å, where Sb had 3 Ga at 2.65 Å and 1 Hg at 2.71 Å (of which 1 Ga is now 3.59 Å away), and lies 0.9 Å off the site, and one Hg atom has moved 1.8 Å off its site.", "These energies put the crystal 15 meV per atom above its competing phases of other formulas, which is within the functional's error, so it is taken as level with them, which narrows the chemical potentials' range or fixes them.", "The level (+1/−1) lies so near the valence-band top that the charge +1 may not be stable. Only the nearest neighbours are listed, so longer bonds may be left out."], "on_the_method": {"known_error": "Twenty donors' levels were 0.15 eV from measured ones on average, but the seven deeper than 0.1 eV were 0.4 off and the worst 1.4; formation energies were 0.5 eV off for Schottky and Frenkel pairs, nearly all in halides, and a like calculation of neutral oxygen vacancies was 0.8 eV off."}}, "run_times": {"this_property": ["Our DFT code, r²SCAN single point, 2 runs (10 atoms): 8 s (49 k-points) and 14 s (169 k-points) on 4 vCPUs (AMD EPYC).", "Our DFT code, r²SCAN single point with band energies, 3 runs (10 atoms, 100 k-points): from 12 s (bands at 3 k-points) to 18 s (bands at 55 k-points) on 4 vCPUs (AMD EPYC), summing to 47 s.", "Our DFT code, HSE06 single point with band energies, 2 runs (10 atoms, 64 k-points, bands at 3 k-points): 2.3 to 2.4 min each on 16 vCPUs (AMD EPYC).", "Our DFT code, r²SCAN single point with band energies (10 atoms, 100 k-points, bands at 4 k-points): 12 s on 4 vCPUs (Intel Xeon 6975P-C).", "Our DFT code, r²SCAN DFPT permittivity and Born charges with their ground state (10 atoms, 25 k-points): 5.8 min on 4 vCPUs (AMD EPYC 9R45).", "Our DFT code, r²SCAN DFPT Γ-point phonons with their ground state (10 atoms, 25 k-points): 52 min on 4 vCPUs (Intel Xeon 6975P-C).", "pydefect, finite-size charge corrections, 13 runs: 2 s each on 4 vCPUs (Intel Xeon), summing to 26 s.", "Its runs, timed or not, include those on the perfect crystal, and any on an element, but not those behind its hull of competing phases."]}}